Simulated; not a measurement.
{"series": "Films of VNi2 (space group Immm) with diffuse faces", "what_changes": "the face and the current's direction", "about": "These values are gathered from the members' own records, and the series may have further members that aren't given here. A pair of members is compared in the methods that have both. The methods disagree on it if two put it in opposite orders, each by more than any stated margin, and it's otherwise too close to tell if one is within that margin. Signs are counted likewise. A percentage is null where the mean size is within the margin. Agreement between methods doesn't show that they're right.", "quantities": [{"quantity": "the resistivity at 10 nm and 295 K, in µΩ cm", "methods_and_checks": ["Plane-wave PAW DFT, on perfect crystals, each at its functional's own 0 K lattice. Each film or square line is a flawless single crystal at 295 K, with the bulk's bands, and with walls that are assumed to scatter every electron diffusely. Grain boundaries, liners, surface states and confinement are left out, so the narrowest widths only show that model's limit. It's solved in the relaxation-time approximation, in which each state takes the transport time of the nearest patch of the Fermi surface in the bulk's full Boltzmann solution for scattering by phonons. A mean is over 192 evenly spread orientations, as for long grains in series. This model passed its lab check on elemental metals' films. With diffuse faces the main method differed from 16 measured rises in resistivity of thin single-crystal films, of 6 elemental metals and nearly all from one laboratory, by 39% on average (12 too low), where our limit for passing is 50%, and gave about half of the one magnet's. It differed from 12 less certain values by a factor of 1.5 on average. An earlier study of this model missed a stricter limit on more films. Lines are unchecked. No compound has a firm check. The indices count a conventional cell whose a, b and c are 2.50, 3.53 and 7.53 Å."], "members": [{"member": "(001), with the current along [100]", "r²SCAN": 10.2, "PBEsol": 9.76, "RPBE": 11.9}, {"member": "(001), with the current at right angles to [100]", "r²SCAN": 16.4, "PBEsol": 15.4, "RPBE": 18.0}, {"member": "(100), with the current along [010]", "r²SCAN": 17.9, "PBEsol": 16.7, "RPBE": 19.4}, {"member": "(100), with the current at right angles to [010]", "r²SCAN": 56.6, "PBEsol": 50.8, "RPBE": 58.7}, {"member": "(010), with the current along [100]", "r²SCAN": 11.3, "PBEsol": 10.9, "RPBE": 13.1}, {"member": "(010), with the current at right angles to [100]", "r²SCAN": 59.7, "PBEsol": 54.3, "RPBE": 62.4}, {"member": "(110), with the current along [1-10]", "r²SCAN": 15.5, "PBEsol": 14.6, "RPBE": 17.1}, {"member": "(110), with the current at right angles to [1-10]", "r²SCAN": 57.3, "PBEsol": 51.7, "RPBE": 59.7}, {"member": "(101), with the current along [010]", "r²SCAN": 17.7, "PBEsol": 16.5, "RPBE": 19.2}, {"member": "(101), with the current at right angles to [010]", "r²SCAN": 51.6, "PBEsol": 46.5, "RPBE": 53.8}, {"member": "(011), with the current along [100]", "r²SCAN": 11.2, "PBEsol": 10.7, "RPBE": 13.0}, {"member": "(011), with the current at right angles to [100]", "r²SCAN": 50.2, "PBEsol": 45.6, "RPBE": 52.6}, {"member": "(111), with the current along [1-10]", "r²SCAN": 15.5, "PBEsol": 14.5, "RPBE": 17.0}, {"member": "(111), with the current at right angles to [1-10]", "r²SCAN": 53.9, "PBEsol": 48.7, "RPBE": 56.3}], "agreement": {"margin": 0.3, "all methods": {"on_each_member's_sign": {"agree": 14, "disagree": 0}, "on_each_pair's_order": {"agree": 88, "disagree": 0, "too_close_to_tell": 3}}, "PBEsol against r²SCAN": {"on_each_member's_sign": {"agree": 14, "disagree": 0}, "on_each_pair's_order": {"agree": 88, "disagree": 0, "too_close_to_tell": 3}, "mean_difference": -2.74, "mean_absolute_difference_as_percent_of_the_mean_size": 8.6, "mean_absolute_difference_in_changes_between_members_as_percent_of_their_mean_size": 11.0}, "RPBE against r²SCAN": {"on_each_member's_sign": {"agree": 14, "disagree": 0}, "on_each_pair's_order": {"agree": 88, "disagree": 0, "too_close_to_tell": 3}, "mean_difference": 1.94, "mean_absolute_difference_as_percent_of_the_mean_size": 6.1, "mean_absolute_difference_in_changes_between_members_as_percent_of_their_mean_size": 2.1}}}]}